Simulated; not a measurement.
{"formula": "GaN", "space_group": "P6_3mc", "property": "a dopant's or impurity's charge states, levels and formation energy", "of": {"defect": "interstitial Mn"}, "series": ["Guests between the atoms in GaN (P6_3mc)", "Mn between the atoms in different crystals"], "results": {"r²SCAN": {"method": {"name": "r²SCAN supercell at one k-point, searched from several starting structures in PBEsol, corrected for its size, and set against HSE06's band edges, with the energies of the states that are stable or nearly so from a larger supercell of 140 atoms", "program": "VASP 6.6.1 for the supercells and the alignment of the band edges, and our DFT code for the host's permittivities, gap in HSE06 and competing phases, with our own scripts for the search, the relaxations and the size correction", "known_error": "As it's run here, against 10 measured levels of interstitials (all in Si or Ge), this method was 0.08 eV off on average, or 7% of the gap (18% at worst), where guessing mid-gap is 27% off. Any that it didn't find in the gap (2) count as at its edge. That passed our mark. The tests of the method as it's run here weren't blind: the calculation, and our rules for which values count, were refined after results on those cases had been seen, though nothing was fitted to them. Formation energies were checked only for 8 interstitial 3d metals in Si, and were 0.43 eV (16%) from measured ones on average, and mostly too low.", "formation_energies": "They are VASP's, all lowered by 0.10 eV, which is our DFT code's difference from it on single points at a charge of +2, each with its own elements. That is because VASP's PAW files here are lighter."}, "values": {"host_band_gap_in_HSE06_eV": 3.21, "stable_charges": [3, 2, 1, 0], "transition_levels": [{"charges": "+3/+2", "above_valence_band_eV": 0.15, "below_conduction_band_eV": 3.06}, {"charges": "+2/+1", "above_valence_band_eV": 2.41, "below_conduction_band_eV": 0.81}, {"charges": "+1/0", "above_valence_band_eV": 3.07, "below_conduction_band_eV": 0.14}], "formation_energy_with_fermi_level_at_valence_band_top_eV": {"+4": 1.29, "+3": 0.87, "+2": 1.02, "+1": 3.43, "0": 6.5}, "formation_energy_with_fermi_level_in_mid_gap_eV": 4.24, "growth_for_these_energies": {"favours_the_defect": "most", "chemical_potentials_from_elements_at_0_K_eV": {"Mn": -0.39}, "in_equilibrium_with": ["solid MnGa from the Materials Project", "solid Mn₃N₂ from the Materials Project"]}, "unpaired_electrons": {"+3": 4, "+2": 5, "+1": 4, "0": 3}}, "bader_charges": {"method": "Bader's partition of r²SCAN's density in our DFT code, on VASP's structures and spins, in units of e. They are usually much smaller than formal charges.", "by_the_cell's_charge": {"+3": {"guest": 1.36, "nearest_neighbours": [{"element": "N", "count": 4, "mean_charge": -1.6, "in_the_perfect_crystal": -1.67}]}, "+2": {"guest": 1.18, "nearest_neighbours": [{"element": "Ga", "count": 3, "mean_charge": 1.61, "in_the_perfect_crystal": 1.67}, {"element": "N", "count": 3, "mean_charge": -1.65, "in_the_perfect_crystal": -1.67}]}, "+1": {"guest": 0.84, "nearest_neighbours": [{"element": "Ga", "count": 1, "mean_charge": 1.33, "in_the_perfect_crystal": 1.67}, {"element": "N", "count": 3, "mean_charge": -1.64, "in_the_perfect_crystal": -1.67}]}, "0": {"guest": 0.54, "nearest_neighbours": [{"element": "Ga", "count": 1, "mean_charge": 1.2, "in_the_perfect_crystal": 1.67}, {"element": "N", "count": 3, "mean_charge": -1.64, "in_the_perfect_crystal": -1.67}]}}}, "second_code": {"method": "Our DFT code repeated the stable states in r²SCAN as single points on VASP's structures and spins, with its own PAW files and its own energies of the elements. It then searched each for a lower electronic state, with the spin free and the atoms held. The structures, the band edges, any change in a larger supercell and any hydrogen-like estimate are taken from the first calculation, so those aren't checked.", "levels_above_valence_band": {"(+3/+2)": {"VASP_eV": 0.15, "dft_eV": 0.21, "difference_as_percent_of_the_gap": 1.7}, "(+2/+1)": {"VASP_eV": 2.41, "dft_eV": 2.4, "difference_as_percent_of_the_gap": -0.2}, "(+1/0)": {"VASP_eV": 3.07, "dft_eV": 3.06, "difference_as_percent_of_the_gap": -0.3}}, "formation_energy_from_the_elements_in_mid_gap": {"VASP_eV": 3.95, "dft_eV": 3.84, "difference_as_percent": -2.7}, "search_by_charge": {"+3": "It found no state more than 0.05 eV lower.", "+2": "It found no state more than 0.05 eV lower.", "+1": "It found no state more than 0.05 eV lower.", "0": "It found no state more than 0.05 eV lower."}}}, "HSE06": {"method": {"name": "HSE06 supercell at one k-point, with the atoms relaxed from where r²SCAN left them after a search in PBEsol, and corrected for its size, with r²SCAN's changes of energy in a larger supercell of 140 atoms", "program": "Our DFT code, after the semilocal runs in VASP 6.6.1, with our own scripts for the search, the relaxations and the size correction", "known_error": "As it's run here, against 9 measured levels of interstitials (all in Si or Ge), this method was 0.13 eV off on average, or 12% of the gap (28% at worst), where guessing mid-gap is 26% off. Any that it didn't find in the gap (2) count as at its edge. That missed our pass mark, since it lacked over a fifth of the levels. It gave no value for 1 more. The tests of the method as it's run here weren't blind: the calculation, and our rules for which values count, were refined after results on those cases had been seen, though nothing was fitted to them."}, "values": {"host_band_gap_eV": 3.21, "stable_charges": [2, 1, 0], "further_charges_may_be_stable": true, "transition_levels": [{"charges": "+2/+1", "above_valence_band_eV": 2.61, "below_conduction_band_eV": 0.61}, {"charges": "+1/0", "above_valence_band_eV": null, "below_conduction_band_eV": null}], "capture_of_a_carrier": {"charge_before": 1, "captures": "hole", "zero_phonon_line_eV": 2.61, "relaxation_energy_eV": 1.71, "mean_phonon_energy_meV": 39, "huang_rhys_factor": 43.4, "classical_barrier_to_nonradiative_capture_eV": 0.12, "emission_peak_if_radiative_eV": 0.89, "emission_width_at_300_K_eV": 0.76}}}, "DD-RSH-CAM": {"method": {"name": "DD-RSH-CAM supercell at one k-point, with the atoms relaxed from where r²SCAN left them after a search in PBEsol, and corrected for its size, with r²SCAN's changes of energy in a larger supercell of 140 atoms", "program": "Our DFT code, after the semilocal runs in VASP 6.6.1, with our own scripts for the search, the relaxations and the size correction", "known_error": "As it's run here, against 9 measured levels of interstitials (all in Si or Ge), this method was 0.23 eV off on average, or 20% of the gap (54% at worst), and mostly too high, where guessing mid-gap is 26% off. Any that it didn't find in the gap (2) count as at its edge. That missed our pass mark, since it lacked over a fifth of the levels. It gave no value for 1 more. The tests of the method as it's run here weren't blind: the calculation, and our rules for which values count, were refined after results on those cases had been seen, though nothing was fitted to them."}, "values": {"host_band_gap_eV": 3.63, "stable_charges": null, "transition_levels": [{"charges": "+2/+1", "above_valence_band_eV": null, "below_conduction_band_eV": null}, {"charges": "+1/0", "above_valence_band_eV": null, "below_conduction_band_eV": null}]}}}, "formation_energy_from_the_elements_in_mid_gap": {"about": "The guest comes from its element at 0 K, and any atom that it replaces returns to its own, so no compound limits their chemical potentials. The Fermi level is in the middle of HSE06's gap, and each method has its own lowest charge there. The elements have r²SCAN's structures and magnetic orders in each method, but for weak moments and moves worth under 0.05 eV, and any change that r²SCAN found in a larger supercell is added in each. Unless it's noted otherwise, the r²SCAN and rev-vdW-DF2 values are VASP's, shifted by our DFT code's difference from it on single points in r²SCAN. The HSE06 value comes from the same code and supercells as its levels, with no dispersion forces. The rev-vdW-DF2 value comes from single points in VASP on r²SCAN's structures and spins, at each charge within 0.5 eV of the lowest in r²SCAN. HSE06's and rev-vdW-DF2's formation energies haven't been checked against measurements. HSE06's value rests on elemental Mn, and a hybrid is poorly suited to a magnetic metal.", "r²SCAN": {"program": "VASP, shifted towards our DFT code", "charge": 2, "energy_eV": 3.84}, "HSE06": {"program": "our DFT code", "charge": 2, "energy_eV": 3.44, "by_charge_with_fermi_level_at_valence_band_top_eV": {"+2": 0.23, "+1": 2.83}}, "rev-vdW-DF2": {"program": "VASP, shifted towards our DFT code", "charge": 2, "energy_eV": 4.44}, "agreement": {"on_the_sign": "they agree", "spread_eV": 1.0, "spread_as_percent_of_the_mean_size": 26}}, "explaining_quantities": {"about": "These are for the first supercell, and the charges that came out stable, except those whose energy is only an estimate. Each functional relaxes from the last one's structure, and stops once it's predicted to gain under 8 meV more (16 in r²SCAN, after its first step), so distances may be a few hundredths of an Å off its own minimum, or still the last one's. One k-point can split bonds that should be equal, by as much as 6% for a soft centre in a narrow gap, and so a splitting of that size doesn't show a real distortion. A guest's move off its site may be false too. Orbitals are Kohn–Sham ones at the supercell's one k-point, which misses the band edges, and count from that functional's own valence-band top with no correction for the cell's charge, so they aren't transition levels. The nearest atoms needn't all be bonded.", "host_band_edges_on_r²SCAN's_structure_with_the_mean_potentials_aligned": {"r²SCAN": {"valence_band_top_eV": 0.0, "conduction_band_bottom_eV": 2.33}, "HSE06": {"valence_band_top_eV": -0.56, "conduction_band_bottom_eV": 2.65}}, "host_static_permittivity_in_r²SCAN_principal_values": [9.6, 9.6, 10.6], "r²SCAN": {"moments_and_shares": "within VASP's atomic spheres", "by_charge": {"+3": {"nearest_atoms_Å": {"N": [1.93, 1.98, 2.01, 2.34], "Ga": [2.37, 2.37, 2.38]}, "largest_move_of_a_host_atom_Å": 0.28, "the_cell's_moment_μB": 4, "moment_on_the_guest_μB": 3.48, "highest_filled_orbital": {"eV": -0.03, "percent_on_the_guest": 45}, "lowest_empty_orbital": {"eV": 0.66, "percent_on_the_guest": 52}}, "+2": {"nearest_atoms_Å": {"N": [2.01, 2.01, 2.02], "Ga": [2.38, 2.39, 2.39, 2.51, 2.51]}, "largest_move_of_a_host_atom_Å": 0.23, "the_cell's_moment_μB": 5, "moment_on_the_guest_μB": 4.09, "highest_filled_orbital": {"eV": 0.41, "percent_on_the_guest": 51}, "lowest_empty_orbital": {"eV": 2.83, "percent_on_the_guest": 63}}, "+1": {"nearest_atoms_Å": {"N": [1.93, 1.93, 2.1], "Ga": [2.2]}, "largest_move_of_a_host_atom_Å": 0.3, "the_cell's_moment_μB": 4, "moment_on_the_guest_μB": 3.42, "highest_filled_orbital": {"eV": 1.63, "percent_on_the_guest": 53}, "lowest_empty_orbital": {"eV": 3.08, "percent_on_the_guest": 61}}, "0": {"nearest_atoms_Å": {"N": [1.91, 1.93, 2.19], "Ga": [2.14, 2.37, 2.37]}, "largest_move_of_a_host_atom_Å": 0.32, "the_cell's_moment_μB": 3, "moment_on_the_guest_μB": 2.71, "highest_filled_orbital": {"eV": 2.47, "percent_on_the_guest": 70}, "lowest_empty_orbital": {"eV": 3.38, "percent_on_the_guest": 4}}}}, "HSE06": {"moments_and_shares": "Hirshfeld's and Voronoi's, in our DFT code", "by_charge": {"+2": {"nearest_atoms_Å": {"N": [2.01, 2.01, 2.01], "Ga": [2.39, 2.39, 2.39]}, "largest_move_of_a_host_atom_Å": 0.23, "the_cell's_moment_μB": 5, "moment_on_the_guest_μB": 4.08, "highest_filled_orbital": {"eV": 0.07, "percent_on_the_guest": 31}, "lowest_empty_orbital": {"eV": 3.96, "percent_on_the_guest": 14}}, "+1": {"nearest_atoms_Å": {"N": [1.92, 1.94, 2.2], "Ga": [2.19]}, "largest_move_of_a_host_atom_Å": 0.37, "the_cell's_moment_μB": 4, "moment_on_the_guest_μB": 3.51, "highest_filled_orbital": {"eV": 1.45, "percent_on_the_guest": 40}, "lowest_empty_orbital": {"eV": 4.17, "percent_on_the_guest": 10}}}}, "DD-RSH-CAM": {"moments_and_shares": "Hirshfeld's and Voronoi's, in our DFT code", "by_charge": {"+2": {"is_settled": false, "nearest_atoms_Å": {"N": [2.04, 2.04, 2.04, 2.48, 2.48, 2.49], "Ga": [2.37, 2.37, 2.37]}, "largest_move_of_a_host_atom_Å": 0.25, "the_cell's_moment_μB": 5, "moment_on_the_guest_μB": 4.26, "highest_filled_orbital": {"eV": -0.24, "percent_on_the_guest": 9}, "lowest_empty_orbital": {"eV": 4.56, "percent_on_the_guest": 1}}}}}, "structure": {"host": {"relaxed_in": "r²SCAN", "relaxed_by": "our DFT code", "cell": {"a": 3.184, "c": 5.184}, "sites": [["Ga", "2b", "1/3", "2/3", 0], ["N", "2b", "1/3", "2/3", 0.3768]], "starting_structure": "a calculated one from the Materials Project"}, "defect_in_r²SCAN": {"supercell_vectors_Å": [[9.552, 0.0, 0.0], [4.776, 8.272, 0.0], [0.0, 0.0, 10.369]], "the_16_nearest_atoms_from_the_guest_by_charge_Å": {"+3": [["N", -1.5, -0.87, 0.84], ["N", 1.53, -0.92, 0.86], ["N", -0.04, 1.81, 0.87], ["N", 1.49, 0.86, -1.6], ["Ga", 1.71, -1.08, -1.24], ["Ga", -0.07, 2.02, -1.23], ["Ga", -1.74, -1.02, -1.27], ["N", -1.61, 0.89, -1.67], ["N", -0.03, -1.87, -1.69], ["Ga", 1.67, 0.98, 1.66], ["Ga", -1.72, 1.0, 1.66], ["Ga", 0.0, -1.99, 1.66], ["N", 3.17, 1.83, 0.91], ["Ga", 3.15, 1.81, -1.03], ["N", -3.23, 1.83, 0.9], ["N", -0.03, -3.72, 0.89]], "+2": [["N", 0.0, 1.85, 0.79], ["N", 1.6, -0.93, 0.79], ["N", -1.6, -0.93, 0.79], ["Ga", -1.72, -0.99, -1.32], ["Ga", 1.72, -0.99, -1.32], ["Ga", 0.0, 1.99, -1.33], ["Ga", 1.7, 0.98, 1.55], ["Ga", -1.71, 0.98, 1.55], ["Ga", 0.0, -1.98, 1.55], ["N", -1.58, 0.92, -1.79], ["N", 0.0, -1.83, -1.79], ["N", 1.59, 0.92, -1.8], ["N", 3.2, 1.85, 0.79], ["N", -3.21, 1.85, 0.79], ["N", 0.0, -3.71, 0.79], ["Ga", -3.19, 1.84, -1.16]], "+1": [["N", 0.4, -1.85, 0.34], ["N", -1.41, 1.27, 0.35], ["N", 1.77, 1.03, 0.46], ["Ga", -1.52, -0.85, 1.33], ["Ga", 1.94, -0.88, 1.18], ["Ga", 0.2, 2.13, 1.18], ["Ga", 0.29, -1.81, -1.66], ["Ga", -1.43, 1.16, -1.65], ["N", -1.33, -0.76, -2.13], ["Ga", 1.82, 1.06, -1.58], ["N", 0.23, 2.01, -2.19], ["N", 1.86, -0.79, -2.19], ["N", -2.97, -1.71, 0.47], ["N", -1.41, -0.81, 3.2], ["N", 1.81, -0.81, 3.08], ["N", 0.2, 1.98, 3.08]], "0": [["N", 0.5, 1.83, 0.21], ["N", -1.36, -1.34, 0.22], ["Ga", -1.57, 0.85, 1.18], ["N", 1.87, -1.09, 0.3], ["Ga", 1.96, 0.81, 1.05], ["Ga", 0.26, -2.11, 1.06], ["Ga", 0.27, 1.72, -1.76], ["Ga", -1.37, -1.11, -1.75], ["Ga", 1.86, -1.08, -1.68], ["N", -1.38, 0.79, -2.34], ["N", 1.87, 0.76, -2.33], ["N", 0.27, -2.01, -2.32], ["N", -1.41, 0.8, 3.07], ["N", -3.01, 1.72, 0.33], ["N", 1.85, 0.77, 2.97], ["N", 0.25, -2.01, 2.98]]}}}, "notes": {"on all the methods": ["Charges from +5 to −1 were calculated, in a supercell of 72 atoms whose images lie 9.6 Å apart. There, at one mean-value k-point, away from Γ, VASP relaxed 103 defect structures with PBEsol, and then, with r²SCAN, the best at each charge that the defect held. A relaxation stops, often at its first step in the second functional, once it is predicted to gain under 4 meV more in the first or 8 meV in the second (16 after its first step), and that gain is counted. One that runs out of steps may have up to 50 meV left. The size correction (after Kumagai and Oba) uses a static permittivity of 9.6 to 10.6 by axis. Of the structures in PBEsol, 52 began from random places, at charges of +4, +3, +2, +1 and 0. Where PBEsol left other forms near the best there, the lowest few were relaxed in r²SCAN too. Last, seven in PBEsol began from the best structure of a nearby charge. That stage found no clearly lower state that is counted. Since the first supercell's size can decide between close structures, one more of them, at a charge of +1, was relaxed in r²SCAN in a larger one too. For the charge +1 such a structure lies 0.15 eV (5% of HSE06's gap) below the earlier choice there, and 0.04 eV below it in the first supercell. It takes that one's place in both cells. A structure that was replaced didn't go on to the hybrids, in which it could be the lower.", "Only its likeliest places and some random ones were calculated, so a lower one may have been missed.", "A guest that takes a host atom's site, and leaves that atom between the others, can count as this defect too, but the search often misses such forms. The values aren't compared with those of the two as separate defects, which may cost less.", "Only the nearest neighbours are listed, so longer bonds may be left out.", "Every value leaves out spin–orbit coupling, which in r²SCAN hardly changes the host's gap.", "The host was relaxed with its symmetry kept. On a coarser k-mesh that both codes took, VASP's gap with the supercell's PAW files differs from our DFT code's in HSE06 by −0.009 eV (−0.3%), and in DD-RSH-CAM by −0.003 eV (−0.1%).", "DD-RSH-CAM's share of exact exchange comes from the electronic permittivity in r²SCAN, and wasn't made self-consistent. Fitted to the screening in the random-phase approximation on r²SCAN's bands, its inverse range is 1.44 Å⁻¹.", "The search can still miss a lower structure. In 91 settled defects of a random sample, twelve further random starting structures at each charge that they held lowered the least energy at some Fermi level by over 0.1 eV in 11, in r²SCAN's first supercell. The median of those falls was 0.4 eV (17% of the gap), and the largest 1.9 eV. Counting unstable charges too, 27 of 424 states fell by over 0.1 eV. This record's values include no such further random structures.", "To scale any error here, 0.1 eV is 3.1% of this crystal's gap in HSE06. The tests and other runs of ours that the methods' notes cite mostly used earlier builds of the programs."], "on r²SCAN": ["Aligned by the mean electrostatic potential, HSE06's valence-band top lies 0.56 eV below r²SCAN's, and its conduction-band bottom 0.32 eV above r²SCAN's, whose gap is 2.33 eV with the supercell's settings. Unless it is said below, a deep level stays put while those edges move, so its depth changes by that edge's shift.", "With r²SCAN, VASP also relaxed the states that are stable or nearly so in a larger supercell, of 140 atoms whose images lie 12.2 Å apart, and corrected them likewise. That changed their energies by −0.06 eV at +3, −0.10 eV at +2, −0.16 eV at +1 and −0.20 eV at 0. The results include those changes, while the structures and the relaxation that follows a capture are the first cell's. Any other charge takes the change of the nearest one that was repeated, or of that one's earlier structure where the larger cell chose another. Counting from the valence-band top, and with the structures that the larger cell chose, the first cell alone gave (+3/+2) at 0.20 eV; (+2/+1) at 2.46 eV; (+1/0) at 3.12 eV. A still larger cell might move the formation energy by up to as much again, either way.", "At a charge of +3, with four unpaired electrons and 90% of the atoms' spin on one Mn, it has 4 N at 1.93 to 2.34 Å. At a charge of +2, with five unpaired electrons and 88% of the atoms' spin on one Mn, it has 3 N at 2.01 Å and 3 Ga at 2.39 Å. At a charge of +1, with four unpaired electrons and 90% of the atoms' spin on one Mn, it has 3 N at 1.93 to 2.10 Å and 1 Ga at 2.20 Å. At a charge of 0, with three unpaired electrons and 90% of the atoms' spin on one Mn, it has 3 N at 1.91 to 2.19 Å and 1 Ga at 2.14 Å.", "From its element at 0 K, whatever else that would form, it costs 0.39 eV less.", "Of that relaxation, 0.16 eV is the correction for the cell's size, mostly for the ions' polarisation beyond it. The motion and its forces are only those within the cell. By the forces that set off that motion, the phonons' mean energy is 40 meV, and so the Huang–Rhys factor is 30. That makes the band 0.51 eV wide at half its height in the cold, and 0.64 eV at 300 K. The two states' parabolas cross 0.31 eV up, which is the classical barrier to capture without light. Any error in HSE06's gap passes into these energies. Stiff modes rule the phonons' mean energy, so the Huang–Rhys factor is a lower bound. This isn't the light of a transition within Mn's own d or f shells, which wasn't calculated. In our tests of an earlier version of this method in GaN, emission peaks were 0.15 to 0.9 eV too low, or 4 to 26% of its gap.", "Where Mn has a partly filled d or f shell, its levels are less sure, since r²SCAN misplaces such a shell. That near the valence-band top, and at so high a charge, (+3/+2) may not lie in the gap at all, given the error of the correction for the cell's size.", "No formation energy is given at a charge of +5 or −1, where the spin that lay lowest in PBEsol had some of its charge in a band, so that the one that was kept may be an excited state.", "N₂ is taken as no richer than at 1000 K and 1 bar, and all else is at 0 K.", "At a charge of +4, where it isn't stable, the last carriers may be the band's own, which only so small a cell holds near the defect. The size correction reaches 3.8 eV in the first supercell, so the energy at a charge of +4 and +3 is less sure. The level (+3/+2) lies inside r²SCAN's own valence band, and would leave the gap if it moved with that edge to HSE06's. HSE06 often makes so wide a gap too narrow, by a few tenths of an eV or, in the widest, by over 2 eV, so levels may lie further from one edge or both than is given, and one just inside the true gap may be missed. The edges' error also passes into the formation energies of charged states, and of those with a shallow or localised carrier.", "The chemical potentials rest on energies at 0 K in r²SCAN, by our DFT code, of the elements, the host and any competing phases, each relaxed within its symmetry and searched for lower magnetic states in small cells. Those phases were picked from lists of known and predicted crystals by earlier calculations and learned potentials' estimates, so one may have been missed. Unmeasured cells that seem to be only the host with a little of the guest weren't counted."], "on HSE06": ["Our DFT code then relaxed the perfect cell and nine of the defect's structures in HSE06, on the same lattice. The perfect cell's atoms hardly moved. The valence-band top and the gap of 3.21 eV are HSE06's by our DFT code for the crystal's own cell, whose atoms were relaxed likewise, but on a k-mesh and with its symmetry kept. That hardly changed the gap.", "At each structure's end our DFT code searched for a lower electronic state, with the net spin free. The atoms were held in that search, so it can miss a state that is lower only once they have moved. At a charge of +5 it found a state 0.04 eV lower, with a net moment of 2.0 μB, which isn't counted, since a carrier is in a band or a wide orbital there, which gains too much by exchange with itself in so small a cell. At a charge of −1 it found a state 0.34 eV lower, with a net moment of 2.0 μB, which isn't counted, since a carrier is in a band or a wide orbital there, which gains too much by exchange with itself in so small a cell.", "With r²SCAN, VASP also relaxed the states that are stable or nearly so in a larger supercell, of 140 atoms whose images lie 12.2 Å apart, and corrected them likewise. That changed their energies by −0.06 eV at +3, −0.10 eV at +2, −0.16 eV at +1 and −0.20 eV at 0. HSE06 wasn't run in that cell, and its energies at those charges are given the same changes. Any other charge takes the change of the nearest one that was repeated, or of that one's earlier structure where the larger cell chose another.", "As the Fermi level rises through the gap, the defect's charge goes from +2 to +1, then 0. (+2/+1) lies 2.61 eV above the valence-band top and 0.61 eV below the conduction-band bottom. (+1/0) isn't settled: at a charge of 0, a further electron may well be held like the one before it, but this method can't show by how much. It isn't known whether the defect can turn negative.", "At a charge of +2, with five unpaired electrons and 82% of the atoms' spin on one Mn, it has 3 N at 2.01 Å and 3 Ga at 2.39 Å. At a charge of +1, with four unpaired electrons and 86% of the atoms' spin on one Mn, it has 3 N at 1.92 to 2.20 Å and 1 Ga at 2.19 Å.", "The defect's own relaxation in HSE06 gained 0.17 eV at +5, 0.03 eV at +4, 0.01 eV at +3, 0.01 eV at +2, 0.06 eV at +1, 0.04 eV at 0 and 0.01 eV at −1.", "At a charge of +1 the defect can capture a hole from the valence-band top, which frees 2.61 eV. The atoms then move, by 5.2 amu^½ Å in mass-weighted distance, and give 1.71 eV to phonons, so the emission peaks at 0.89 eV. Of that relaxation, 0.17 eV is the correction for the cell's size, mostly for the ions' polarisation beyond it. The motion and its forces are only those within the cell. By the forces that set off that motion, the phonons' mean energy is 39 meV, and so the Huang–Rhys factor is 43. That makes the band 0.61 eV wide at half its height in the cold, and 0.76 eV at 300 K. The two states' parabolas cross 0.12 eV up, which is the classical barrier to capture without light. Any error in HSE06's gap passes into these energies. Stiff modes rule the phonons' mean energy, so the Huang–Rhys factor is a lower bound. This isn't the light of a transition within Mn's own d or f shells, which wasn't calculated. This hybrid's light, as it's calculated here, wasn't checked against measurement.", "Where Mn has a partly filled d or f shell, its levels are less sure, since its starting structures and spins come from semilocal functionals, and a hybrid too can misplace such a shell.", "These further numbers aren't settled. By HSE06's own states, at +5, +4, +3, +2, +1, 0 and −1, (+1/0) lies 0.10 eV inside the conduction band.", "HSE06 often makes so wide a gap too narrow, by a few tenths of an eV or, in the widest, by over 2 eV, so levels may lie further from one edge or both than is given, and one just inside the true gap may be missed."], "on DD-RSH-CAM": ["Our DFT code then relaxed the perfect cell and nine of the defect's structures in DD-RSH-CAM, on the same lattice. The perfect cell's atoms hardly moved. The valence-band top and the gap of 3.63 eV are DD-RSH-CAM's by our DFT code for the crystal's own cell, whose atoms were relaxed likewise, but on a k-mesh and with its symmetry kept. That hardly changed the gap. DD-RSH-CAM's share of exact exchange falls from 100% at short range to 18% at long range, which is the inverse of the crystal's electronic permittivity, and is half way between at 0.3 Å.", "At each structure's end our DFT code searched for a lower electronic state, with the net spin free. The atoms were held in that search, so it can miss a state that is lower only once they have moved. At a charge of +5 it found a state 0.88 eV lower, with a net moment of 2.0 μB, which isn't counted, since a carrier is in a band or a wide orbital there, which gains too much by exchange with itself in so small a cell. At a charge of −1 it found a state 1.85 eV lower, with a net moment of 4.0 μB, which isn't counted, since a carrier is in a band or a wide orbital there, which gains too much by exchange with itself in so small a cell.", "With r²SCAN, VASP also relaxed the states that are stable or nearly so in a larger supercell, of 140 atoms whose images lie 12.2 Å apart, and corrected them likewise. That changed their energies by −0.06 eV at +3, −0.10 eV at +2, −0.16 eV at +1 and −0.20 eV at 0. DD-RSH-CAM wasn't run in that cell, and its energies at those charges are given the same changes. Any other charge takes the change of the nearest one that was repeated, or of that one's earlier structure where the larger cell chose another.", "As the Fermi level rises through the gap, the defect's charge seems to go from +2 to +1, then 0. (+2/+1) isn't settled: at a charge of +1, a further electron may well be held like the one before it, but this method can't show by how much. (+1/0) isn't settled: at a charge of +1, a further electron may well be held like the one before it, but this method can't show by how much. It isn't known whether the defect can turn negative.", "That puts (+3/+2) 3.06 eV, (+2/+1) 0.81 eV and (+1/0) 0.14 eV below HSE06's conduction-band bottom.", "At a charge of +2, with five unpaired electrons and 85% of the atoms' spin on one Mn, it has 5 N at 2.04 to 2.48 Å and 3 Ga at 2.37 Å.", "The defect's own relaxation in DD-RSH-CAM gained 0.29 eV at +5, 0.03 eV at +4, 0.04 eV at +3, 0.05 eV at +2, 0.12 eV at +1, 0.08 eV at 0 and 0.09 eV at −1.", "Where Mn has a partly filled d or f shell, its levels are less sure, since its starting structures and spins come from semilocal functionals, and a hybrid too can misplace such a shell.", "These further numbers aren't settled. By DD-RSH-CAM's own states, at +5, +4, +3, +2, +1, 0 and −1, (+2/+1) lies 0.01 eV inside the conduction band, and (+1/0) lies 0.68 eV inside the conduction band."]}, "run_times": ["HSE06 single point, with a search for lower states, in our DFT code, 2 runs (72 to 73 atoms): 183 to 270 s each on 8 vCPUs (AMD EPYC).", "HSE06 relaxation, with a search for lower states, in our DFT code, 3 runs (72 to 73 atoms): 93 to 1,087 s each on 8 vCPUs (AMD EPYC, Intel Xeon).", "HSE06 band edges of the host in our DFT code (4 atoms): 6 s on 16 vCPUs (AMD EPYC).", "HSE06 relaxation of the host's own cell in our DFT code (4 atoms): 14 s on 8 vCPUs (Intel Xeon).", "HSE06 band edges of the host in our DFT code (4 atoms): 13 s on 8 vCPUs (AMD EPYC).", "HSE06 relaxation, with a search for lower states, in our DFT code, 8 runs (73 atoms): 17 to 56 s each on one H200.", "DD-RSH-CAM single point, with a search for lower states, in our DFT code (72 atoms): 326 s on 8 vCPUs (AMD EPYC).", "DD-RSH-CAM relaxation, with a search for lower states, in our DFT code, 2 runs (72 to 73 atoms): 157 to 1,254 s each on 8 vCPUs (AMD EPYC).", "DD-RSH-CAM band edges of the host in our DFT code (4 atoms): 7 s on 16 vCPUs (AMD EPYC).", "DD-RSH-CAM relaxation of the host's own cell in our DFT code (4 atoms): 15 s on 8 vCPUs (AMD EPYC).", "DD-RSH-CAM band edges of the host in our DFT code (4 atoms): 21 s on 8 vCPUs (Intel Xeon).", "DD-RSH-CAM relaxation, with a search for lower states, in our DFT code, 8 runs (73 atoms): 30 to 80 s each on one H200.", "HSE06 single point of a reference in our DFT code (29 atoms): 1,140 s on 8 vCPUs (AMD EPYC).", "r²SCAN single point, with a search for lower states, in our DFT code, 5 runs (72 to 73 atoms): 39 to 116 s each on 8 vCPUs (AMD EPYC, Intel Xeon).", "r²SCAN single point of a reference in our DFT code (29 atoms): 81 s on 8 vCPUs (AMD EPYC)."]}